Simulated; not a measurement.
{"formula": "FeHfF6", "space_group": "P-1", "property": "band gap", "method": {"name": "HSE06, without phonons or spin–orbit coupling, but for the values that name the coupling", "program": "dft", "known_error": "In our tests on 44 magnetic insulators of 3d metals, HSE06 missed the measured gap, mostly an edge of absorption, by 0.7 eV on average, and was usually too wide."}, "notes": ["Whether the gap is direct is judged in the zone of the magnetic cell, which is twice as large as the crystal's primitive cell and folds its bands.", "Excitations within a partly filled d shell can absorb light far below this gap.", "That is with the moments along c, and is only an estimate, since a magnet's band edges may be other states in the two methods.", "The remaining notes are on the crystal's structure and ground state.", "r²SCAN+U can choose the wrong magnetic order, or give one to a crystal that really has none."], "caution": "The crystal's structure or ground state is in some doubt; see the notes after the results.", "structure": {"cell": {"a": 5.382, "b": 5.456, "c": 5.663, "alpha": 62.07, "beta": 62.1, "gamma": 60.62}, "sites": [["Fe", "1a", 0, 0, 0], ["Hf", "1h", 0.5, 0.5, 0.5], ["F", "2i", 0.1576, 0.3515, 0.745], ["F", "2i", 0.2494, 0.837, 0.2554], ["F", "2i", 0.3538, 0.7474, 0.7413]], "relaxed_in": "r²SCAN+U (U = 2.5 eV on Fe)", "starting_structure": "a calculated one from the Open Quantum Materials Database"}, "values": {"band_gap_eV": 4.22, "gap_type": "indirect", "least_direct_gap_eV": 4.26, "band_gap_with_spin_orbit_eV": 4.21, "sizes_of_the_largest_moments_within_atomic_spheres_μB": {"Fe": 3.49}}, "ground_state": {"method": "r²SCAN+U", "program": "dft", "energy_above_hull_meV_per_atom": 15, "band_gap_eV": 3.45, "band_gap_with_spin_orbit_eV": 3.44, "magnetic_order": "antiferromagnetic"}, "notes_on_the_results": {"notes": ["The gap with spin–orbit coupling is HSE06's, less the 0.01 eV that the coupling takes from the gap in r²SCAN+U on this structure.", "The remaining notes are on the crystal's structure and ground state.", "The crystal's relaxation moved far from the starting structure."]}, "run_times": {"this_property": ["HSE06 single point with band energies (16 atoms, 24 k-points, bands at 4 k-points, spin-polarised): 50 s on 16 vCPUs (AMD EPYC)."]}}